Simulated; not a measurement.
{"formula": "CsPbI3", "space_group": "Pnma", "property": "lattice thermal conductivity", "of": {"temperature_K": 600}, "method": {"name": "the phonons' Boltzmann equation with three-phonon, four-phonon and isotope scattering, and wave-like tunnelling between branches, on forces from r²SCAN+rVV10", "program": "The DFT code, phono3py 4.13 and FourPhonon 1.3, with our own scripts for the force constants", "known_error": "In our tests near 300 K, some in PBEsol, crystals that were too anharmonic for this method or had imaginary modes came out at 0.3 to 4 times the measured value."}, "notes": ["An element's sites are numbered in the order in which the structure lists them.", "Wavevectors q are in the reciprocal axes of the conventional cell.", "The vibrations are calculated without spin–orbit coupling, which can shift them with such heavy atoms.", "The remaining notes are on the crystal's structure and ground state.", "Without spin–orbit coupling, the gap in r²SCAN+rVV10 of a halide of Tl or Pb is typically about 10% too narrow.", "With spin–orbit coupling a gap in r²SCAN+rVV10 is usually too narrow, so it needn't be nearer the real one than the gap without."], "caution": "Some of these results are doubtful; see the notes after them.", "values": {"conductivity_W_per_m_K": null}, "structure": {"cell": {"a": 10.448, "b": 4.789, "c": 17.746}, "sites": [["Cs", "4c", 0.0836, 0.25, 0.1715], ["Pb", "4c", 0.3396, 0.25, 0.9391], ["I", "4c", 0.1999, 0.25, 0.7862], ["I", "4c", 0.3385, 0.25, 0.5022], ["I", "4c", 0.4669, 0.25, 0.1142]], "relaxed_in": "r²SCAN+rVV10", "starting_structure": "a measured one from the Crystallography Open Database"}, "ground_state": {"method": "r²SCAN+rVV10", "program": "dft", "energy_above_hull_meV_per_atom": 0, "magnetic_order": "none"}, "notes_on_the_results": {"notes": ["The conductivity isn't settled, since in displacements as large as thermal motion's at 600 K the cubic forces are 44.5% of the harmonic ones, and we trust force constants of the lattice at rest only up to 30%. The fitted force constants give no imaginary phonon.", "Its phonons' widths are on average 11.7% of their frequencies, where we trust this perturbation theory only up to 8%. Without four-phonon scattering, whose calculated rates are unsure once they are so high, the mean width would be 6.7%. The solution itself came to 0.25 W/(m K), as a mean over directions. That and the figures below may be far off, and count as no values. In our tests, crystals that were too anharmonic mostly came out at 0.4 to 0.9 times their measured conductivities, but CuI at 4 times. The force constants were fitted to the forces in 70 randomly displaced supercells, with Born charges found by perturbation theory with r²SCAN.", "By direction, the solution came to 0.23 W/(m K) along a, 0.33 along b and 0.20 along c.", "The heat capacity is 0.93 MJ/(m³ K). In displacements as large as classical thermal motion's, the cubic forces are 44% of the harmonic ones. The strongest bonds set that figure, which says little of a loosely held atom. Over all the modes, most of which carry little heat, the phonons' widths are on average 11.7% of their frequencies, and would be 6.7% without four-phonon scattering. Four-phonon collisions make 23% of the scattering of those that carry the heat.", "Half of the heat is carried by phonons below 20 cm⁻¹, and nine tenths below 58, in a spectrum that reaches 121. Half is carried by free paths of over 3.8 nm, in modes that hold 1.5% of the heat capacity. Half is carried by phonons that are faster than 1.0 km/s, and half by those that live longer than 3.3 ps. These medians follow whichever modes still carry the heat, so more scattering can raise them.", "By frequency, in steps of 10 cm⁻¹ from zero, the shares of the heat are 16, 36, 18, 11, 7, 3, 3, 2 and 2%, with 3% above 90. By branch, counted from the lowest at each wavevector, the first 6 carry 21, 16, 14, 4, 8 and 3%, and the other 54 together 33%.", "These are the 8 modes with the largest shares of the heat on this mesh of 315 wavevectors, each with its number of equivalent wavevectors, its frequency, speed and lifetime, and their joint share: branch 3 at q = (0, 1/15, 0), ×2, 10 cm⁻¹, 2.2 km/s, 23 ps, 3.8%; branch 5 at q = (1/7, 1/15, 1/3), ×8, 20 cm⁻¹, 2.0 km/s, 4.2 ps, 2.2%; branch 3 at q = (1/7, 1/15, 0), ×4, 15 cm⁻¹, 2.2 km/s, 6.4 ps, 2.1%; branch 3 at q = (1/7, 0, 0), ×2, 9 cm⁻¹, 1.9 km/s, 15 ps, 1.9%; branch 1 at q = (1/7, 1/15, 0), ×4, 6 cm⁻¹, 0.90 km/s, 33 ps, 1.7%; branch 5 at q = (0, 1/15, 1/3), ×4, 17 cm⁻¹, 2.0 km/s, 5.2 ps, 1.6%; branch 1 at q = (0, 1/15, 1/3), ×4, 9 cm⁻¹, 1.2 km/s, 14 ps, 1.5%; branch 2 at q = (1/7, 1/15, 1/3), ×8, 11 cm⁻¹, 1.2 km/s, 7.7 ps, 1.5%. The modes nearest Γ also stand for the longer waves that the mesh misses, so their shares, and those of the lowest frequencies, depend on the mesh. The four-phonon rates are sampled at random, so the lifetime and share of a mode that is scattered mostly that way can be far off.", "It would be 19% higher without four-phonon scattering, the same with one isotope of each element, and the same by relaxation times, which treat every collision as resisting the flow. Tunnelling between modes gives 48% of it, or 0.12 W/(m K), which is left out of the shares of the heat above. Our own correction for the longest sound waves, which phono3py's mesh samples poorly, gives 6% of the conductivity. In grains of 100 nm, whose walls scatter every phonon, it is 0.24 W/(m K), or 96% as much. That includes 0.12 W/(m K) of tunnelling, which was calculated again with the walls' scattering added to the modes' widths. Of the heat in those grains, tunnelling aside, half is carried below 21 cm⁻¹ and nine tenths below 61, and the lowest three branches carry 48%. With tunnelling, the conductivity within such a grain is 0.22 W/(m K) along a, 0.31 along b and 0.19 along c. Tunnelling isn't calculated again for the mean values without four-phonon scattering and with one isotope of each element, but is held at 0.12 W/(m K).", "By the fitted force constants, the lowest optical mode at Γ is 19 cm⁻¹, moving the atoms mostly along a, with 54% of its kinetic energy on I (29% on I2 and 21% on I3) and 41% on Pb; and the lowest mode of the waves that double the cell, at q = (0, 0, 1/2), is 11 cm⁻¹, moving the atoms mostly along a, with 53% of its kinetic energy on I (19% on I2 and 17% on I3), 30% on Pb and 17% on Cs. Under 40 cm⁻¹ the fit can be off by tens of cm⁻¹, and can hide a weak instability. A mode can be low because its atoms are heavy, so these shares needn't show which atom is held most loosely.", "At 600 K its phonons are strongly damped. Heat then also shifts their frequencies, which is left out, and can change the value by a third or more.", "A separate calculation of its harmonic spectrum, by frozen waves, found no imaginary mode at its own wavevectors.", "The remaining notes are on the crystal's structure and ground state.", "Another structure of this formula, a measured one (COD 4127359) in space group Pnma too but with its atoms arranged differently, lies 26 meV per atom above the crystal.", "The ground state's band edges weren't searched for again with spin–orbit coupling, so its gap with that may be too wide."]}, "run_times": {"this_property": ["Drawing of randomly displaced supercells: 2 s on 4 vCPUs (AMD EPYC).", "r²SCAN+rVV10 single point, 74 runs: from 7 s (60 atoms, 2 k-points) to 88 s (100 atoms, 3 k-points) on 16 vCPUs, summing to 31 min.", "r²SCAN DFPT permittivity and Born charges with their ground state (20 atoms, 16 k-points, further k-points of its own for the field's response): 38 s on 16 vCPUs (AMD EPYC).", "phono3py and FourPhonon, phonon Boltzmann transport with three-phonon scattering and randomly sampled four-phonon processes, after a fit of force constants to given forces (20 atoms, 315 three-phonon q-points): 5.2 min on 16 vCPUs (AMD EPYC).", "Together these used 9.8 vCPU-hours."]}}